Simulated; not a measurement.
{"formula": "MgSn2O5", "space_group": "Cmcm", "property": "spin–orbit splittings at the band edges", "method": {"name": "r²SCAN with spin–orbit coupling", "program": "dft", "known_error": "In our tests on 11 semiconductors with no atom heavier than tellurium, r²SCAN's split-off energies were typically 5% under the measured ones (in Carrier and Wei, arXiv:cond-mat/0403409), while its gaps are usually too narrow, and its spin splittings have had only one test against measurement (Sakano et al., arXiv:1205.3005)."}, "notes": ["The bands, and so the gap, were made self-consistent with spin–orbit coupling, with no atom moved.", "The crystal has an inversion, which with time reversal keeps every level twofold, so no band's spins are split.", "Coordinates of k are in the reciprocal axes of the conventional cell.", "The remaining notes are on the crystal's structure and ground state.", "The gap in r²SCAN is typically 20 to 30% too narrow, by our tests."], "values": {"r²SCAN_gap_without_the_coupling_eV": 2.63, "r²SCAN_gap_with_the_coupling_eV": 2.63, "valence_top_at": "near k = (0.39, 1, 0)", "conduction_bottom_at": "Γ", "valence_spin_splitting_meV": 0, "valence_spin_splitting_coefficient_α_eV_Å": 0, "conduction_spin_splitting_meV": 0, "conduction_spin_splitting_coefficient_α_eV_Å": 0}, "structure": {"cell": {"a": 3.941, "b": 10.319, "c": 10.214}, "sites": [["Mg", "4c", 0, 0.1877, 0.25], ["Sn", "8f", 0, 0.1356, 0.5666], ["O", "4c", 0, 0.7745, 0.25], ["O", "8f", 0, 0.0516, 0.1151], ["O", "8f", 0, 0.3059, 0.0642]], "relaxed_in": "r²SCAN", "starting_structure": "a calculated one from the Materials Project"}, "ground_state": {"method": "r²SCAN", "program": "dft", "energy_above_hull_meV_per_atom": 57, "magnetic_order": "none"}, "notes_on_the_results": {"notes": ["Without the coupling, neither edge is a threefold level that lies clear of the other bands, so no split-off energy is given."]}, "run_times": {"this_property": ["r²SCAN+SOC single point with band energies (16 atoms, 48 k-points, with a search for the band edges over many further k-points): 9 s on 16 vCPUs (Intel Xeon)."]}}